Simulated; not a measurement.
{"formula": "Ti4AlN2", "space_group": "Cmcm", "property": "electric field gradients and quadrupole couplings", "method": {"name": "r²SCAN", "program": "dft", "known_error": "In our tests on 74 crystals, 83 quadrupole couplings of various elements lay typically 10% from the measured ones, and within 25% four times in five, though small ones can be far off."}, "notes": ["The gradients are for atoms at rest. Vzz is the tensor's principal value of largest size. A coupling is the size of eQVzz/h, for the isotope's tabulated quadrupole moment Q (Stone, IAEA, INDC(NDS)-0833, 2021). A site's number counts its element's sites in the structure's order."], "caution": "Some of these results are doubtful; see the notes after them.", "values": {"sites": {"Ti1": {"Vzz_1e21_V_per_m2": 2.8, "asymmetry": 0.26, "isotope": "49Ti", "quadrupole_coupling_size_MHz": 16.7, "highest_NQR_line_MHz": 3.56}, "Ti2": {"Vzz_1e21_V_per_m2": 4.33, "asymmetry": 0.03, "isotope": "49Ti", "quadrupole_coupling_size_MHz": 25.8, "highest_NQR_line_MHz": 5.53}, "Ti3": {"Vzz_1e21_V_per_m2": 2.28, "asymmetry": 0.73, "isotope": "49Ti", "quadrupole_coupling_size_MHz": 13.6, "highest_NQR_line_MHz": 2.76}, "Al": {"Vzz_1e21_V_per_m2": 1.48, "asymmetry": 0.0, "Vzz_axis": "along a", "isotope": "27Al", "quadrupole_coupling_size_MHz": 5.25, "highest_NQR_line_MHz": 1.58}, "N": {"Vzz_1e21_V_per_m2": -0.77, "asymmetry": 0.41, "isotope": "14N", "quadrupole_coupling_size_MHz": 0.382, "highest_NQR_line_MHz": 0.325}}}, "structure": {"cell": {"a": 3.099, "b": 10.407, "c": 10.863}, "sites": [["Ti", "4a", 0, 0, 0], ["Ti", "4c", 0, 0.4091, 0.25], ["Ti", "8f", 0, 0.2584, 0.6017], ["Al", "4c", 0, 0.1088, 0.25], ["N", "8f", 0, 0.3657, 0.0598]], "relaxed_in": "r²SCAN", "starting_structure": "a calculated one from the Alexandria database"}, "ground_state": {"method": "r²SCAN", "program": "dft", "energy_above_hull_meV_per_atom": 73, "magnetic_order": "none"}, "notes_on_the_results": {"notes": ["By Löwdin's projections, Al's p orbital along the axis of Vzz holds 0.81 electrons, and the two across it 0.95 each on average. These counts move charge from anions to cations, so they compare only between sites with like neighbours, and to about 0.03 electron. In our tests an imbalance of under 0.2 electron followed the gradient poorly.", "At Ti1, Ti2, Ti3 and N, a coarser mesh of k-points may change the gradient by up to a quarter, or by 0.04 × 10²¹ V/m² where it is small."]}, "run_times": {"this_property": ["r²SCAN single point with electric field gradients, 2 runs (14 atoms): 8 s (576 k-points) and 15 s (1,176 k-points) on 16 vCPUs (AMD EPYC).", "r²SCAN single point (14 atoms, 576 k-points): 11 s on 16 vCPUs (AMD EPYC).", "Together these used 9.1 vCPU-minutes."]}}